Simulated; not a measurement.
{"formula": "BaSrLa2", "space_group": "P4mm", "property": "Bader charges", "method": {"name": "r²SCAN, with Bader's analysis of the density", "program": "our DFT code", "known_error": "In our tests on over 100 crystals, our DFT code's and VASP's mean charges of an element differed by 0.01 e in the median, and by about 0.3 e at most, in perchlorates, where our DFT code's match a calculation with all the electrons."}, "notes": ["Sites are numbered by element in the order of the structure's list, and are given only where an element's atoms differ by 0.05 e or more.", "A Bader charge is not an oxidation state: in a salt it's usually smaller, and in an alloy it also counts how the atoms share the space.", "Our own script averages the atoms' charges, and gives any maximum of the density on a bond between two like atoms of a non-metal or metalloid to those atoms.", "The remaining notes are on the crystal's structure and ground state.", "r²SCAN can give a metal moments that are too large, or that the real one lacks, and can choose the wrong order."], "caution": "Some of these results are doubtful; see the notes after them.", "values": {"mean_charges_e": null}, "structure": {"cell": {"a": 3.973, "c": 12.172}, "sites": [["Ba", "1a", 0, 0, 0], ["Sr", "1b", 0.5, 0.5, 0.298], ["La", "1a", 0, 0, 0.5553], ["La", "1b", 0.5, 0.5, 0.7517]], "relaxed_in": "r²SCAN", "starting_structure": "a calculated one from the Alexandria database"}, "ground_state": {"method": "r²SCAN", "program": "our DFT code", "energy_above_hull_meV_per_atom": 81, "magnetic_order": "ferrimagnetic", "kind_of_order_is_decided_in_this_method": false}, "notes_on_the_results": {"notes": ["A run for this analysis departs from the ground state's: a moment differs by 0.41 μB. So one of the two isn't converged, or they are in different states. For that reason its figures, which follow, don't count as the crystal's values.", "Bader charges, in e, as each element's mean: Ba +0.40, Sr +0.54 and La −0.45.", "The density has maxima away from the nuclei, whose 0.04 electrons per formula unit belong to no atom.", "Where an element's atoms differ, their charges by site are: La1 −0.49 and La2 −0.42.", "The atoms' regions have mean volumes, in Å³, of: Ba 46.3, Sr 41.7 and La 51.9.", "The remaining notes are on the crystal's structure and ground state.", "The magnetic order is undecided, since the lowest states are too close to rank with confidence."]}, "run_times": {"this_property": ["Our DFT code, r²SCAN single point with Bader charges, 2 runs (4 atoms, 1,152 k-points, spin-polarised): 3.7 to 5.2 min each on 4 vCPUs (AMD EPYC)."]}}